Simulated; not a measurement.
{"material": "amorphous Sc₀.₈Zr₀.₂O₀.₉₇N₀.₄₂ on 4H-SiC", "family": "amorphous insulators on GaN and silicon carbide", "design": {"channel": "4H-SiC", "host": "Sc", "guest": "Zr", "share": 0.2, "nitrogen": 0.3}, "what": "band alignment of amorphous Sc₀.₈Zr₀.₂O₀.₉₇N₀.₄₂ on 4H-SiC(0001)", "method": "The line-up is the mean of 10 stacks in r²SCAN, and the insulator's edges are the median of 6 vibrating cells in dielectric-dependent PBE0. All were quenched with the learned potential PET-MAD. The channel's edges are HSE06's, with spin–orbit coupling. The code is our DFT code, but for the channel's lattice and spin–orbit shift and the permittivity, which are VASP's. The interfaces are abrupt, with no interlayer. A stack has a gap if r²SCAN gives it over 0.3 eV at its one k-point. The others are averaged in, and the barriers are unsound if they are the majority. The optical permittivity is from r²SCAN in VASP.", "check_against_measurements": {"summary": "Barriers for holes were compared with 18 photoemission values from three groups, mostly of simple oxides on GaN. A change of insulator within one group's values was 0.63 eV off, against 1.03 eV for predicting no change, but among the metal oxides alone it was hardly better than predicting no change. Barriers for electrons failed the same check (1.6 eV off, no better than no change), and oxynitrides, the interface's own dipole and the other properties are unchecked.", "properties": {"barrier for holes": {"bar": "missed, with an error in a change of 0.63 eV, where 0.5 was allowed and predicting no change gives 1.03", "least_change_taken_as_resolved": "0.65 eV"}}, "failed": {"barrier for electrons": "an error in a change of 1.63 eV, against a bar of 0.50 and 1.60 for predicting no change"}}, "known_limit": "Against 12 measured cases on GaN and SiC, ten of this method's conduction edges were within about 0.8 eV, as often high as low. MgO's was about 3 eV too low, and that of an oxide of Al and Ti 1.5 eV too high. So a change in the barrier for electrons between insulators was no better than predicting none.", "caveats": ["By our own rule, a cell is partly crystallised if its cations' strongest Bragg peak is over half a perfect crystal's. Glassy ones have 0.15 to 0.4 of it, and some lie between.", "The hybrid's gaps of these glasses can miss those of real films by about 2 eV either way. Silica's is 9.9 eV against a measured 8.9 (Afanas'ev and Stesmans, 2000), and MgO's barriers on GaN are 2.3 eV for holes and 0.1 for electrons, against a measured 1.2 and 2.8 (Supardan and colleagues, 2019)."], "percent_of_stacks_with_a_gap": 100.0, "channel_gap_ev": 3.137, "values": {"electron_barrier_ev": -0.206, "hole_barrier_ev": 1.074, "insulator_gap_ev": 4.005}, "standard_errors_of_sampling": {"electron_barrier_ev": 0.104, "hole_barrier_ev": 0.096, "insulator_gap_ev": 0.054}, "partly_crystallised_but_counted_with_the_rest": {"stacks": "1 of 10", "cells_of_the_glass": "1 of 6"}, "definitions": "The barrier for holes is the channel's valence edge less the insulator's, and that for electrons is the insulator's conduction edge less the channel's. By our own rule, the glass's valence edge passes over one filled level for every 20 anions, which in oxides usually puts it 0.2 to 0.7 eV under the highest, and with nitrogen can put it further. Its conduction edge passes over up to as many empty levels that are spread over fewer than ten atoms.", "run_times": ["r²SCAN and HSE06 on the channel's crystal in our DFT code (8 atoms): 8 s on 16 vCPUs (Intel Xeon).", "melt, quench and vibrations of the glass with PET-MAD, 6 runs (108 atoms): 1,032 to 2,112 s each on 4 vCPUs (AMD EPYC, Intel Xeon).", "r²SCAN relaxation of the glass in our DFT code, 6 runs (108 atoms): 153 to 685 s each on 16 vCPUs (Intel Xeon).", "levels of the glass in our DFT code, once with HSE06 and twice with dielectric-dependent PBE0, 6 runs (108 atoms): 438 to 894 s each on 16 vCPUs (Intel Xeon).", "melt and quench of the insulator on the channel with PET-MAD, 10 runs (286 atoms): 1,206 to 2,056 s each on 16 vCPUs (AMD EPYC, Intel Xeon).", "r²SCAN relaxation of the stack in our DFT code, 10 runs (382 atoms): 222 to 568 s each on 16 vCPUs (Intel Xeon)."]}